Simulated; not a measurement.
{"formula": "LaCuBi2", "space_group": "P4/nmm", "property": "orbital make-up of the electronic states", "method": {"name": "r²SCAN+rVV10, with Löwdin's projections of the states", "program": "our DFT code", "known_error": "In our tests on 61 crystals, our DFT code and VASP agreed within 0.05 eV on a centre and 1 point on a share nine times in ten, but another choice of orbitals often changes a share by 10 to 60% of itself, and typically moves a centre by 0.1 eV, or by 0.3 for an early metal's d and 0.7 for a metal's p."}, "notes": ["Our DFT code projects the states on free atoms' orbitals, made orthogonal by Löwdin's method, and our own script averages over energy, so counts and shares are approximate.", "A shell's centre is the mean energy of the middle 80% of its filled states, over all its element's atoms, and its marks are the means around their 10% and 90% points. Its count includes its share of the bonds, so a formally empty shell has one too.", "Energies are from the Fermi level, and states are counted down to −12 eV, or −17 for La 5d, Bi 6s and Bi 6p. A shell may have gaps between its marks, so its centre is a mean and needn't be a level. Weight in a distant band can pull a mark far out, and the centre too.", "Densities of states are of both spins, and are converged to about 5%, except beside narrow peaks and in dips. Those at the Fermi level are averaged over about 0.1 eV, so beside a steep edge they take in its tail.", "The rest of the states lies in shells that aren't named, such as most elements' outer s, or in no orbital, as between the atoms. Most metals' empty p shells aren't projected on, so their neighbours' counts and shares take in part of that weight.", "The d shell of La is wide enough to take in part of the neighbours' states, so its weight in the filled states and at the Fermi level can be too high.", "The f shell of La is empty in the free atom, so its count is mixed in from other states, and its weight in the filled states and at the Fermi level depends much on the projection.", "These states are calculated without spin–orbit coupling, which would split Bi 6p."], "structure": {"origin_choice": 2, "cell": {"a": 4.564, "c": 10.128}, "sites": [["La", "2c", 0.25, 0.25, 0.2386], ["Cu", "2a", 0.75, 0.25, 0], ["Bi", "2b", 0.75, 0.25, 0.5], ["Bi", "2c", 0.25, 0.25, 0.8495]], "relaxed_in": "r²SCAN+rVV10", "starting_structure": "a calculated one from the Open Quantum Materials Database"}, "values": {"filled_shells": {"La 5d": {"electrons_per_atom": 2.2, "centre_eV": null, "lower_mark_eV": null, "upper_mark_eV": -0.7}, "La 4f": {"electrons_per_atom": 0.2, "centre_eV": -1.49, "lower_mark_eV": -4.6, "upper_mark_eV": -0.2}, "Cu 3d": {"electrons_per_atom": 9.8, "centre_eV": -3.12, "lower_mark_eV": -3.8, "upper_mark_eV": -2.1}, "Bi 6s": {"electrons_per_atom": 1.7, "centre_eV": -11.04, "lower_mark_eV": -12.0, "upper_mark_eV": -7.2}, "Bi 6p": {"electrons_per_atom": 3.5, "centre_eV": -2.71, "lower_mark_eV": -5.0, "upper_mark_eV": -0.8}}, "states_at_the_fermi_level_per_eV_per_atom": 0.31, "mean_states_per_eV_per_atom_in_ranges_from_the_fermi_level": {"−1.5 to 0 eV": 0.49, "−0.3 to 0 eV": 0.29, "0 to 0.3 eV": 0.29, "0 to 1.5 eV": 0.37}, "shares_at_the_fermi_level_percent": {"Bi 6p": 61, "La 5d": 16, "La 4f": 9, "Cu 3d": 6, "Bi 6s": 3, "the rest": 5}, "states_at_the_fermi_level_per_eV_per_atom_of_its_element": {"La 5d": 0.21, "La 4f": 0.11, "Cu 3d": 0.071, "Bi 6s": 0.021, "Bi 6p": 0.38}}, "ground_state": {"method": "r²SCAN+rVV10", "program": "our DFT code", "energy_above_hull_meV_per_atom": 14, "magnetic_order": "none"}, "notes_on_the_results": {"notes": ["Part of La 5d lies far down, among the s bands, which pull its lower mark down to −8.3 eV, and can pull its centre too, which comes out at −2.54 eV, so neither is given as a value.", "Within 1.5 eV of the Fermi level the density of states, per eV and atom and averaged over about 0.1 eV, is highest (1.31) at the upper end of that range. Within 1.5 eV of the Fermi level it is lowest (0.17) at +0.75 eV."]}, "run_times": {"this_property": ["Our DFT code, r²SCAN+rVV10 single point with density of states (8 atoms, 256 k-points, 1,575-point k-mesh for the density of states): 21 s on 16 vCPUs (AMD EPYC)."]}}